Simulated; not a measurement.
{"formula": "Sc2SnGe", "space_group": "P2_1/m", "property": "orbital make-up of the electronic states", "method": {"name": "r²SCAN, with Löwdin's projections of the states", "program": "our DFT code", "known_error": "In our tests on 61 crystals, our DFT code and VASP agreed within 0.05 eV on a centre and 1 point on a share nine times in ten, but another choice of orbitals often changes a share by 10 to 60% of itself, and typically moves a centre by 0.1 eV, or by 0.3 for an early metal's d and 0.7 for a metal's p."}, "notes": ["Our DFT code projects the states on free atoms' orbitals, made orthogonal by Löwdin's method, and our own script averages over energy, so counts and shares are approximate.", "A shell's centre is the mean energy of the middle 80% of its filled states, over all its element's atoms, and its marks are the means around their 10% and 90% points. Its count includes its share of the bonds, so a formally empty shell has one too.", "Energies are from the Fermi level, and states are counted down to −17 eV. A shell may have gaps between its marks, so its centre is a mean and needn't be a level. Weight in a distant band can pull a mark far out, and the centre too.", "Densities of states are of both spins, and are converged to about 5%, except beside narrow peaks and in dips. Those at the Fermi level are averaged over about 0.1 eV, so beside a steep edge they take in its tail.", "The rest of the states lies in shells that aren't named, such as most elements' outer s, or in no orbital, as between the atoms. Most metals' empty p shells aren't projected on, so their neighbours' counts and shares take in part of that weight.", "The d shell of Sc is wide enough to take in part of the neighbours' states, so its weight in the filled states and at the Fermi level can be too high.", "These states are calculated without spin–orbit coupling, which would split Sn 5p."], "structure": {"cell": {"a": 5.678, "b": 3.911, "c": 8.12, "beta": 108.23}, "sites": [["Sc", "2e", 0.1804, 0.25, 0.4213], ["Sc", "2e", 0.7208, 0.25, 0.9437], ["Sn", "2e", 0.6055, 0.25, 0.2959], ["Ge", "2e", 0.106, 0.25, 0.7992]], "relaxed_in": "r²SCAN", "starting_structure": "a calculated one from the Alexandria database"}, "values": {"filled_shells": {"Sc 3d": {"electrons_per_atom": 1.9, "centre_eV": -1.71, "lower_mark_eV": -5.7, "upper_mark_eV": -0.3}, "Sn 5s": {"electrons_per_atom": 1.4, "centre_eV": -7.81, "lower_mark_eV": -10.4, "upper_mark_eV": -4.5}, "Sn 5p": {"electrons_per_atom": 3.0, "centre_eV": -2.81, "lower_mark_eV": -6.4, "upper_mark_eV": -1.0}, "Ge 4s": {"electrons_per_atom": 1.4, "centre_eV": -8.85, "lower_mark_eV": -10.5, "upper_mark_eV": -5.5}, "Ge 4p": {"electrons_per_atom": 3.2, "centre_eV": -2.85, "lower_mark_eV": -5.9, "upper_mark_eV": -1.1}}, "states_at_the_fermi_level_per_eV_per_atom": 0.48, "mean_states_per_eV_per_atom_in_ranges_from_the_fermi_level": {"−1.5 to 0 eV": 0.48, "−0.3 to 0 eV": 0.47, "0 to 0.3 eV": 0.54, "0 to 1.5 eV": 0.57}, "shares_at_the_fermi_level_percent": {"Sc 3d": 75, "Sn 5p": 12, "Ge 4p": 8, "the rest": 5}, "states_at_the_fermi_level_per_eV_per_atom_of_its_element": {"Sc 3d": 0.71, "Sn 5s": 0.005, "Sn 5p": 0.24, "Ge 4s": 0.005, "Ge 4p": 0.15}}, "ground_state": {"method": "r²SCAN", "program": "our DFT code", "energy_above_hull_meV_per_atom": 40, "magnetic_order": "none"}, "notes_on_the_results": {"notes": ["Within 1.5 eV of the Fermi level the density of states, per eV and atom and averaged over about 0.1 eV, is highest (0.96) at the upper end of that range. Within 1.5 eV of the Fermi level it is lowest (0.30) at −1.20 eV."]}, "run_times": {"this_property": ["Our DFT code, r²SCAN single point with density of states (8 atoms, 315 k-points, 1,836-point k-mesh for the density of states): 32 s on 16 vCPUs (AMD EPYC)."]}}